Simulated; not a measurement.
{"formula": "GdSi2", "space_group": "P6/mmm", "property": "orbital make-up of the electronic states", "method": {"name": "r²SCAN, with Löwdin's projections of the states", "program": "our DFT code", "known_error": "In our tests on 61 crystals, our DFT code and VASP agreed within 0.05 eV on a centre and 1 point on a share nine times in ten, but another choice of orbitals often changes a share by 10 to 60% of itself, and typically moves a centre by 0.1 eV, or by 0.3 for an early metal's d and 0.7 for a metal's p."}, "notes": ["Our DFT code projects the states on free atoms' orbitals, made orthogonal by Löwdin's method, and our own script averages over energy, so counts and shares are approximate.", "A shell's centre is the mean energy of the middle 80% of its filled states, over all its element's atoms, and its marks are the means around their 10% and 90% points. Its count includes its share of the bonds, so a formally empty shell has one too.", "r²SCAN puts Gd's filled 4f states about 3 eV too high, and its empty ones too low.", "Energies are from the Fermi level, and states are counted down to −12 eV, or −17 for Gd 5d and Si 3p. A shell may have gaps between its marks, so its centre is a mean and needn't be a level. Weight in a distant band can pull a mark far out, and the centre too.", "Densities of states are of both spins, and are converged to about 5%, except beside narrow peaks and in dips. Those at the Fermi level are averaged over about 0.1 eV, so beside a steep edge they take in its tail.", "The rest of the states lies in shells that aren't named, such as most elements' outer s, or in no orbital, as between the atoms. Most metals' empty p shells aren't projected on, so their neighbours' counts and shares take in part of that weight.", "The d shell of Gd is wide enough to take in part of the neighbours' states, so its weight in the filled states and at the Fermi level can be too high.", "These states are calculated without spin–orbit coupling, which would split Gd 4f.", "The remaining notes are on the crystal's structure and ground state.", "r²SCAN can choose the wrong magnetic order in a metal."], "values": {"filled_shells": {"Gd 5d": {"electrons_per_atom": 2.4, "centre_eV": -2.97, "lower_mark_eV": -9.0, "upper_mark_eV": -0.5}, "Gd 4f": {"electrons_per_atom": 7.1, "centre_eV": -5.31, "lower_mark_eV": -5.4, "upper_mark_eV": -5.2}, "Si 3p": {"electrons_per_atom": 2.8, "centre_eV": -4.34, "lower_mark_eV": -8.8, "upper_mark_eV": -1.4}}, "states_at_the_fermi_level_per_eV_per_atom": 0.34, "mean_states_per_eV_per_atom_in_ranges_from_the_fermi_level": {"−1.5 to 0 eV": 0.38, "−0.3 to 0 eV": 0.48, "0 to 0.3 eV": 0.38, "0 to 1.5 eV": 0.61}, "shares_at_the_fermi_level_percent": {"Si 3p": 36, "Gd 5d": 34, "Gd 4f": 6, "the rest": 25}, "states_at_the_fermi_level_per_eV_per_atom_of_its_element": {"Gd 5d": 0.34, "Gd 4f": 0.059, "Si 3p": 0.18}}, "structure": {"cell": {"a": 4.061, "c": 4.058}, "sites": [["Gd", "1a", 0, 0, 0], ["Si", "2d", "1/3", "2/3", 0.5]], "relaxed_in": "r²SCAN", "starting_structure": "a calculated one from the Materials Project"}, "ground_state": {"method": "r²SCAN", "program": "our DFT code", "energy_above_hull_meV_per_atom": 46, "magnetic_order": "antiferromagnetic"}, "notes_on_the_results": {"notes": ["Within 1.5 eV of the Fermi level the density of states, per eV and atom and averaged over about 0.1 eV, is highest (1.83) at the upper end of that range. Within 1.5 eV of the Fermi level it is lowest (0.22) at −0.65 eV.", "The remaining notes are on the crystal's structure and ground state.", "Another structure of this formula, one from the Materials Project in space group I4_1/amd, lies 5 meV per atom below the crystal."]}, "run_times": {"this_property": ["Our DFT code, r²SCAN single point with density of states (6 atoms, 500 k-points, 2,888-point k-mesh for the density of states, spin-polarised): 11 s on 16 vCPUs (AMD EPYC)."]}}